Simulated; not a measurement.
{"formula": "Co2Mn3O8", "space_group": "Pmn2_1", "property": "electric field gradients and quadrupole couplings", "method": {"name": "r²SCAN+U (U = 2.3 eV on Co and 1.7 eV on Mn)", "program": "dft", "known_error": "In our tests on 74 crystals, none a known magnet or with a U, 83 quadrupole couplings lay typically 10% from the measured ones, but small ones can be far off, and in four salts with nearly degenerate d orbitals Fe's Mössbauer splittings were mostly 1.6 to 3 times too large."}, "notes": ["The gradients are for atoms at rest. Vzz is the tensor's principal value of largest size. A coupling is the size of eQVzz/h, for the isotope's tabulated quadrupole moment Q (Stone, IAEA, INDC(NDS)-0833, 2021). A site's number counts its element's sites in the structure's order.", "The gradients are those of the magnetic state, whose order, uneven filling of the orbitals or slight distortion can give a site a gradient or an asymmetry that the structure's symmetry forbids. Where it makes a site's atoms differ, the largest is given. An NQR line leaves out the hyperfine field of that order, which would split it.", "The remaining notes are on the crystal's structure and ground state.", "In our tests on oxides, the gap in r²SCAN with a U missed measured ones by 0.5 eV on average, and was about as often too wide as too narrow.", "r²SCAN+U can choose the wrong magnetic order, or give one to a crystal that really has none."], "caution": "Some of these results are doubtful; see the notes after them.", "values": {"sites": {"Co1": {"Vzz_1e21_V_per_m2": 1.99, "asymmetry": 0.69, "Vzz_axis": "towards a neighbouring O", "isotope": "59Co", "quadrupole_coupling_size_MHz": 20.2, "highest_NQR_line_MHz": 4.1}, "Co2": {"Vzz_1e21_V_per_m2": 9.44, "asymmetry": 0.37, "Vzz_axis": "along c", "isotope": "59Co", "quadrupole_coupling_size_MHz": 95.9, "highest_NQR_line_MHz": 20.3}, "Mn1": {"Vzz_1e21_V_per_m2": 3.86, "asymmetry": 0.31, "isotope": "55Mn", "quadrupole_coupling_size_MHz": 30.8, "highest_NQR_line_MHz": 9.06}, "Mn2": {"Vzz_1e21_V_per_m2": 3.03, "asymmetry": 0.91, "isotope": "55Mn", "quadrupole_coupling_size_MHz": 24.2, "highest_NQR_line_MHz": 6.49}, "O1": {"Vzz_1e21_V_per_m2": -0.67, "asymmetry": 0.95, "isotope": "17O", "quadrupole_coupling_size_MHz": 0.417, "highest_NQR_line_MHz": 0.111}, "O2": {"Vzz_1e21_V_per_m2": -3.13, "asymmetry": 0.27, "isotope": "17O", "quadrupole_coupling_size_MHz": 1.94, "highest_NQR_line_MHz": 0.573}, "O3": {"Vzz_1e21_V_per_m2": -8.63, "asymmetry": 0.14, "isotope": "17O", "quadrupole_coupling_size_MHz": 5.34, "highest_NQR_line_MHz": 1.6}, "O4": {"Vzz_1e21_V_per_m2": -9.0, "asymmetry": 0.1, "isotope": "17O", "quadrupole_coupling_size_MHz": 5.57, "highest_NQR_line_MHz": 1.67}, "O5": {"Vzz_1e21_V_per_m2": -4.38, "asymmetry": 0.08, "isotope": "17O", "quadrupole_coupling_size_MHz": 2.71, "highest_NQR_line_MHz": 0.813}, "O6": {"Vzz_1e21_V_per_m2": -8.95, "asymmetry": 0.16, "isotope": "17O", "quadrupole_coupling_size_MHz": 5.54, "highest_NQR_line_MHz": 1.65}}}, "structure": {"cell": {"a": 5.745, "b": 4.915, "c": 9.324}, "sites": [["Co", "2a", 0, 0.1712, 0], ["Co", "2a", 0, 0.173, 0.3958], ["Mn", "2a", 0, 0.8235, 0.6826], ["Mn", "4b", 0.2405, 0.6667, 0.1846], ["O", "2a", 0, 0.1582, 0.7901], ["O", "2a", 0, 0.493, 0.5771], ["O", "2a", 0, 0.5411, 0.0706], ["O", "2a", 0, 0.8099, 0.2929], ["O", "4b", 0.2216, 0.016, 0.5657], ["O", "4b", 0.237, 0.655, 0.7881]], "relaxed_in": "r²SCAN+U (U = 2.3 eV on Co and 1.7 eV on Mn)", "starting_structure": "a measured one from the Crystallography Open Database"}, "ground_state": {"method": "r²SCAN+U", "program": "dft", "energy_above_hull_meV_per_atom": 0, "magnetic_order": "ferrimagnetic"}, "notes_on_the_results": {"notes": ["By Löwdin's projections, Co1's d orbitals hold 7.22 electrons, and dxy + dx²−y² − (dxz + dyz)/2 − dz² is +0.05, with z along the axis of Vzz; Co2's d orbitals hold 7.20 electrons, and dxy + dx²−y² − (dxz + dyz)/2 − dz² is +0.36, with z along the axis of Vzz. These counts move charge from anions to cations, so they compare only between sites with like neighbours, and to about 0.03 electron. A positive imbalance makes Vzz more positive, but uneven p orbitals, which aren't counted, often outweigh it.", "Where the asymmetry is near 1, Vzz's sign and axis say little.", "The remaining notes are on the crystal's structure and ground state.", "The electrons with a U may settle in several states, and this is the lowest that a search found in this cell."]}, "run_times": {"this_property": ["r²SCAN+U single point with electric field gradients (26 atoms, 144 k-points, spin-polarised): 57 s on 16 vCPUs (AMD EPYC).", "r²SCAN+U single point (26 atoms, 144 k-points, spin-polarised): 63 s on 16 vCPUs (AMD EPYC).", "Together these used 32 vCPU-minutes."]}}